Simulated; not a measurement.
{"formula": "Ce3ThPu2N6", "space_group": "C2/m", "property": "band gap", "method": {"name": "HSE06, without phonons or spin–orbit coupling", "program": "dft", "known_error": "In our tests HSE06 left no gap in two magnets that are measured to have one of about 1 eV or more."}, "notes": ["The calculation keeps the crystal's symmetry, so it could miss a gap that needs orbitals or charges to order, or atoms to pair.", "The remaining notes are on the crystal's structure and ground state.", "r²SCAN leaves the 4f electron of trivalent Ce at the Fermi level, which can make an insulator a metal. A partly filled 4f shell has several states in r²SCAN, and a calculation can end in one that is up to 0.1 eV per atom above the lowest.", "A partly filled 5f shell has several states in r²SCAN, and a calculation can end in one that is up to 0.1 eV per atom above the lowest, with another gap and another ranking of the magnetic orders. In our tests, r²SCAN's volumes for metals with moments on plutonium ran from 6% too small to 10% too large.", "The ground state's moments on plutonium are the spins alone, without the orbital moments that spin–orbit coupling brings. The real moments on plutonium, and their order, may be quite different, and in many such metals they vanish.", "DFT can miss strong correlation in the 5f bands of plutonium, so the real states at the Fermi level may be quite different.", "r²SCAN can give a metal moments that are too large, or that the real one lacks, and can choose the wrong order."], "caution": "The crystal's structure or ground state is in some doubt; see the notes after the results.", "values": {"band_gap_eV": 0.0}, "structure": {"cell": {"a": 6.197, "b": 10.732, "c": 6.212, "beta": 109.4}, "sites": [["Ce", "2a", 0, 0, 0], ["Ce", "4g", 0, 0.332, 0], ["Th", "2d", 0, 0.5, 0.5], ["Pu", "4h", 0, 0.1665, 0.5], ["N", "4i", 0.2457, 0, 0.7455], ["N", "8j", 0.2496, 0.1679, 0.2525]], "relaxed_in": "r²SCAN", "starting_structure": "a calculated one from the Alexandria database"}, "ground_state": {"method": "r²SCAN", "program": "dft", "energy_above_hull_meV_per_atom": 17, "band_gap_eV": 0.0, "band_gap_with_spin_orbit_eV": 0.0, "magnetic_order": "antiferromagnetic"}, "notes_on_the_results": {"notes": ["The remaining notes are on the crystal's structure and ground state.", "In its magnetic order, a distortion shifts atoms by up to 0.02 Å, which is averaged out in the structure that is given."]}, "run_times": {"this_property": ["HSE06 single point with band energies (24 atoms, 45 k-points, bands at 10 k-points, spin-polarised): 2.3 h on 16 vCPUs (Intel Xeon).", "HSE06 single point with band energies (24 atoms, 45 k-points, bands at 10 k-points, spin-polarised): 18 min on 32 vCPUs (AMD EPYC).", "PBEsol+U single point, with its SCF unconverged, 2 runs (24 atoms, 9 k-points, spin-polarised): 54 s to 4.6 min each on 4 vCPUs (AMD EPYC).", "PBEsol+U single point (24 atoms, 9 k-points, spin-polarised): 2.4 min on 16 vCPUs (Intel Xeon).", "PBEsol+U single point, 2 runs (24 atoms, 9 k-points, spin-polarised): 25 to 26 s each on 4 vCPUs (AMD EPYC).", "PBEsol+U search for the lowest filling of the orbitals (24 atoms, 9 k-points, spin-polarised, light settings): 3.5 min on 4 vCPUs (AMD EPYC).", "HSE06 single point with band energies, with its SCF unconverged, 4 runs (24 atoms, 45 k-points, bands at 10 k-points, spin-polarised): 2.9 to 4.1 min each on 32 vCPUs (AMD EPYC), summing to 14 min.", "Together these used 56 vCPU-hours."]}}